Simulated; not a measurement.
{"material": "amorphous SiO₂/largely crystalline HfO₂ with an oxide layer of 75% Dy and 25% Sc", "family": "dipole layers between amorphous silica and largely crystalline hafnia", "design": {"dopant": "Sc", "codopant": "Dy", "share": 75}, "added_cations_1e14_per_cm2": {"Dy": 5.44, "Sc": 1.81}, "method": "Learned potentials made this structure. NEP89 quenched the two films, and PET-MAD relaxed them, and then, with every mass set to 25 u, melted the middle of the stack at 5000 K, held it at 3200 K for 4.5 ps, cooled it to 1400 K in 9 ps and then to 100 K, and relaxed it. r²SCAN in our DFT code at 500 eV (PAW, Γ point, dipole correction) then relaxed it for up to 12 steps, towards 0.12 eV/Å. Atoms tagged 0 stayed where the potentials put them, and those tagged 2 moved as one body. The undoped stacks' and crystalline oxides' values were calculated beforehand in our DFT code, with the same PAW files. A threshold shift is the vacuum step of a blank, which is the same stack with a layer of HfO₂, less this stack's. The learned potential is poor for open 4f shells, so it melted Y in place of Dy, and only the DFT relaxation tells the two apart. There Dy is trivalent, with its 4f electrons held in the core, so their levels are left out of the gap.", "check_against_measurements": "This method missed its check: for six elements, differences between mean shifts were 0.32 V off, where 0.25 was allowed and predicting no change gives 0.44. That supports a large change's direction, and not its size. The other quantities are unchecked. Measured with Dy alone, in other stacks: about −0.25 V from a 1 nm cap, of which an unknown share reached the interface (Van Elshocht et al., Journal of Vacuum Science and Technology B 27, 209, 2009). Measured with Sc alone, in other stacks: −0.05 V for a whole film of its oxide, with fixed charge taken out (Adachi et al., ECS Transactions 11(4), 157, 2007).", "limits": "There is no silicon channel, gate metal or fixed charge, and the layer was put at the interface by hand. The potentials have no explicit long-range electrostatics. PET-MAD's energies favour large dipoles more than r²SCAN's do, so it probably exaggerates differences between layers. The slab's free faces can set its gap. The melt's height is fixed by an assumed volume for each oxide, which the added thickness mostly repeats.", "note": "This is one small glass. Its step scatters from glass to glass by 0.6 to 1.2 V, depending on the layer, so only the mean of many is a prediction. A state's shares are as our DFT code divides it among the atoms, and another division would give other shares.", "caution": "Some of these results are doubtful; see the notes after them.", "zero_of_the_shifts": "The blank only adds HfO₂ to HfO₂, which should shift nothing, yet its vacuum step lies 0.26 ± 0.05 V from that of the stack with no layer, for an unknown cause. So the zero of these shifts is unsure by about that much, and those from the blank were mostly more negative than the measured ones.", "threshold_shift_of_all_cells_V": {"mean": -0.432, "standard_error": 0.078, "cells": 127, "mean_from_the_stack_with_no_layer": -0.169}, "r2SCAN": {"vacuum_step_hafnia_less_silica_eV": -1.629, "slab_gap_eV": 4.047, "highest_filled_state_shares": {"O": 0.94, "Si": 0.04, "Hf": 0.0, "Dy": 0.02, "Sc": 0.0}, "lowest_empty_state_shares": {"O": 0.4, "Si": 0.0, "Hf": 0.6, "Dy": 0.0, "Sc": 0.0}, "threshold_shift_V": 0.713, "largest_force_left_eV_per_angstrom": 0.098, "dopants": {"Dy": {"effective_coordination_number": 5.11, "oxygen_bond_angstrom": 2.243, "share_of_its_oxygens_on_Si": 0.5, "share_of_its_oxygens_on_Hf": 0.68}, "Sc": {"effective_coordination_number": 4.55, "oxygen_bond_angstrom": 2.072, "share_of_its_oxygens_on_Si": 0.1, "share_of_its_oxygens_on_Hf": 0.9}}, "Si_O_Si_bridges": 38, "oxygens_on_one_Si": 20, "O_O_bonds": 0}, "structure_from_the_learned_potentials": {"cell_angstrom": [10.5, 10.5, 30.0], "elements": "O O O O O O O O O O Si O O Si O Si O Si Si Si O O Si O Si Si O O O O O O O O O Si Si Si Si O O O O Si Si Si Si O O O O O O Si O Si Si Si O Si Si O O O Si O O O O O O O O O Hf O O Hf O O O O Hf Hf O Hf Hf O O O O O O O Hf Hf Hf O O O Hf O O O O Hf O O O O O Hf Hf O O O O Hf O O O Hf Hf O O Hf Hf O O O Hf O Hf O O Hf Hf O Hf O Hf O O O Dy Sc O O O Dy O Dy O O Dy O O Dy O O O Dy O Sc", "tags": "11111101011001100110110011000111111010000000110010101101010001010100000021221212222211112112111112211221111222121222221121212211222221111121221111111111111111111111", "positions_angstrom": [[1.979, 5.047, 11.681], [2.838, 7.08, 13.088], [9.449, 10.242, 11.25], [1.338, 0.476, 10.352], [9.893, 4.863, 11.467], [10.365, 2.84, 16.132], [4.453, 9.65, 7.16], [0.624, 4.39, 13.842], [8.537, 1.467, 6.712], [8.449, 7.038, 10.986], [3.317, 5.713, 12.294], [7.376, 3.233, 5.399], [0.946, 4.693, 7.401], [6.481, 1.689, 15.674], [5.516, 0.284, 11.026], [6.876, 3.673, 9.322], [5.668, 2.308, 6.924], [4.601, 1.315, 11.975], [1.78, 2.01, 10.651], [7.638, 4.477, 6.44], [7.553, 4.624, 10.423], [6.996, 2.103, 9.782], [7.037, 1.801, 6.184], [3.736, 7.984, 9.22], [0.085, 1.269, 15.771], [10.377, 10.3, 9.966], [4.227, 7.091, 6.813], [0.634, 2.072, 6.992], [2.06, 8.692, 7.294], [7.617, 8.695, 12.958], [4.087, 4.782, 13.345], [4.199, 6.057, 10.973], [1.713, 0.854, 16.008], [0.836, 2.68, 11.807], [1.663, 6.672, 15.547], [10.15, 5.696, 7.424], [4.662, 8.167, 16.59], [1.544, 3.213, 7.73], [5.978, 0.838, 9.571], [6.539, 0.26, 5.807], [0.088, 8.867, 9.126], [5.784, 6.479, 8.789], [7.687, 3.846, 7.938], [4.573, 2.698, 8.05], [2.785, 7.443, 14.646], [4.921, 7.144, 10.02], [0.469, 8.68, 7.544], [9.09, 5.178, 6.299], [5.97, 7.92, 10.975], [5.279, 3.87, 8.964], [3.98, 0.45, 13.214], [10.352, 9.984, 6.768], [3.307, 2.001, 11.234], [7.206, 7.468, 12.002], [9.738, 0.863, 8.899], [0.688, 4.25, 12.227], [5.798, 6.813, 7.182], [8.904, 5.608, 10.425], [4.536, 1.378, 9.006], [9.944, 0.983, 7.298], [3.575, 8.362, 7.63], [4.271, 7.232, 15.319], [6.461, 5.6, 6.353], [2.908, 5.345, 20.918], [6.073, 9.755, 7.024], [5.706, 2.349, 12.5], [9.519, 5.755, 8.918], [6.605, 8.215, 6.872], [3.15, 3.108, 7.389], [6.627, 10.364, 8.439], [1.504, 2.949, 9.318], [10.481, 7.232, 7.027], [4.64, 1.344, 22.784], [2.962, 2.862, 20.672], [1.138, 8.065, 24.173], [1.135, 9.319, 22.59], [8.474, 2.496, 19.198], [6.387, 5.48, 23.073], [1.233, 5.254, 18.894], [1.14, 6.593, 22.786], [6.386, 4.106, 24.543], [8.134, 9.321, 22.59], [9.887, 5.482, 23.073], [4.64, 2.813, 24.175], [7.984, 10.331, 18.898], [8.043, 4.02, 20.505], [3.496, 0.354, 15.066], [9.881, 4.798, 20.968], [8.137, 6.596, 22.783], [6.884, 1.793, 17.277], [4.824, 1.942, 15.672], [1.141, 4.067, 22.593], [6.409, 5.285, 20.776], [7.146, 3.07, 15.074], [2.761, 6.548, 19.124], [1.051, 9.018, 20.456], [1.006, 4.697, 15.751], [2.889, 1.666, 24.601], [2.887, 4.106, 24.552], [2.846, 10.49, 20.954], [6.507, 6.343, 18.645], [9.883, 1.667, 24.6], [2.889, 6.917, 24.601], [4.669, 2.718, 18.691], [2.935, 8.0, 20.51], [9.886, 0.995, 19.054], [9.744, 8.15, 16.78], [6.387, 9.357, 24.549], [8.138, 1.349, 22.775], [4.638, 6.595, 22.782], [6.422, 10.439, 20.948], [9.885, 0.231, 23.074], [4.624, 3.995, 20.426], [6.386, 6.914, 24.6], [9.887, 6.917, 24.599], [4.644, 9.32, 22.588], [4.635, 4.068, 22.592], [2.887, 0.231, 23.073], [9.819, 7.991, 20.596], [0.748, 2.416, 19.357], [1.137, 1.344, 22.79], [4.606, 9.261, 20.518], [4.639, 8.065, 24.173], [4.661, 9.741, 16.197], [2.888, 9.358, 24.542], [8.137, 2.815, 24.169], [6.371, 1.309, 19.228], [8.214, 5.18, 18.846], [8.138, 4.073, 22.587], [6.392, 1.664, 24.598], [8.137, 8.065, 24.174], [9.886, 4.108, 24.545], [6.39, 0.228, 23.073], [2.418, 9.029, 14.922], [9.9, 0.056, 20.848], [1.233, 4.035, 20.468], [8.014, 8.9, 20.404], [6.335, 4.919, 17.104], [1.138, 2.816, 24.178], [3.531, 7.926, 17.743], [2.888, 5.478, 23.078], [9.882, 9.358, 24.546], [6.082, 7.93, 20.141], [6.32, 2.742, 20.637], [6.127, 4.264, 13.33], [9.86, 6.665, 18.309], [9.874, 5.336, 16.745], [7.131, 0.318, 15.129], [1.093, 7.748, 18.715], [2.821, 1.326, 19.205], [9.987, 0.662, 14.431], [8.37, 0.119, 13.016], [1.154, 10.299, 18.834], [6.148, 7.803, 17.129], [7.978, 9.31, 16.842], [8.1, 7.691, 18.7], [4.737, 0.091, 19.008], [8.31, 3.79, 16.977], [2.743, 4.116, 16.54], [9.831, 0.441, 17.033], [4.506, 5.435, 18.854], [1.167, 8.984, 16.866], [6.823, 6.164, 12.858], [4.596, 3.832, 16.993]]}, "structure_after_r2SCAN": {"cell_angstrom": [10.5, 10.5, 30.0], "elements": "O O O O O O O O O O Si O O Si O Si O Si Si Si O O Si O Si Si O O O O O O O O O Si Si Si Si O O O O Si Si Si Si O O O O O O Si O Si Si Si O Si Si O O O Si O O O O O O O O O Hf O O Hf O O O O Hf Hf O Hf Hf O O O O O O O Hf Hf Hf O O O Hf O O O O Hf O O O O O Hf Hf O O O O Hf O O O Hf Hf O O Hf Hf O O O Hf O Hf O O Hf Hf O Hf O Hf O O O Dy Sc O O O Dy O Dy O O Dy O O Dy O O O Dy O Sc", "tags": "11111101011001100110110011000111111010000000110010101101010001010100000021221212222211112112111112211221111222121222221121212211222221111121221111111111111111111111", "positions_angstrom": [[1.904, 5.002, 11.473], [2.436, 7.138, 12.826], [9.239, 10.207, 11.136], [1.254, 0.448, 10.414], [9.798, 4.803, 11.362], [9.734, 3.116, 15.798], [4.453, 9.65, 7.16], [0.505, 4.509, 13.68], [8.537, 1.467, 6.712], [8.424, 7.088, 10.993], [3.109, 5.784, 12.203], [7.376, 3.233, 5.399], [0.946, 4.693, 7.401], [5.876, 1.974, 15.05], [5.545, 0.215, 10.992], [6.876, 3.673, 9.322], [5.668, 2.308, 6.924], [4.485, 1.229, 11.847], [1.712, 1.987, 10.625], [7.638, 4.477, 6.44], [7.442, 4.69, 10.433], [6.995, 2.109, 9.832], [7.037, 1.801, 6.184], [3.736, 7.984, 9.22], [-0.552, 1.617, 15.205], [10.3, 10.274, 9.973], [4.227, 7.091, 6.813], [0.634, 2.072, 6.992], [2.06, 8.692, 7.294], [7.474, 8.859, 12.929], [3.876, 4.923, 13.323], [4.225, 6.05, 11.011], [1.057, 1.152, 15.399], [0.814, 2.662, 11.806], [1.11, 6.908, 15.275], [10.15, 5.696, 7.424], [4.074, 8.542, 16.265], [1.544, 3.213, 7.73], [5.978, 0.838, 9.571], [6.539, 0.26, 5.807], [0.088, 8.867, 9.126], [5.784, 6.479, 8.789], [7.687, 3.846, 7.938], [4.573, 2.698, 8.05], [2.204, 7.654, 14.333], [4.916, 7.152, 10.012], [0.469, 8.68, 7.544], [9.09, 5.178, 6.299], [5.952, 7.949, 10.949], [5.279, 3.87, 8.964], [3.722, 0.273, 12.886], [10.352, 9.984, 6.768], [3.271, 2.031, 11.111], [7.186, 7.571, 12.015], [9.738, 0.863, 8.899], [0.616, 4.25, 12.105], [5.798, 6.813, 7.182], [8.846, 5.663, 10.401], [4.536, 1.378, 9.006], [9.944, 0.983, 7.298], [3.575, 8.362, 7.63], [3.63, 7.51, 15.106], [6.461, 5.6, 6.353], [2.183, 5.647, 20.29], [6.073, 9.755, 7.024], [5.598, 2.23, 12.417], [9.519, 5.755, 8.918], [6.605, 8.215, 6.872], [3.15, 3.108, 7.389], [6.627, 10.364, 8.439], [1.504, 2.949, 9.318], [10.481, 7.232, 7.027], [3.952, 1.666, 22.128], [2.29, 3.186, 19.995], [0.45, 8.387, 23.517], [0.448, 9.641, 21.934], [7.81, 2.812, 18.559], [5.699, 5.803, 22.417], [0.602, 5.529, 18.182], [0.452, 6.916, 22.13], [5.698, 4.428, 23.887], [7.446, 9.643, 21.934], [9.2, 5.804, 22.417], [3.952, 3.136, 23.519], [7.311, 10.645, 18.218], [7.376, 4.319, 19.875], [2.874, 0.579, 14.578], [9.218, 5.129, 20.318], [7.449, 6.919, 22.127], [6.192, 2.13, 16.661], [4.208, 2.178, 15.02], [0.453, 4.39, 21.937], [5.747, 5.597, 20.167], [6.559, 3.396, 14.56], [2.111, 6.864, 18.593], [0.398, 9.354, 19.824], [0.451, 4.929, 15.589], [2.202, 1.988, 23.945], [2.199, 4.429, 23.896], [2.157, 10.822, 20.278], [5.86, 6.653, 18.123], [9.195, 1.989, 23.944], [2.202, 7.24, 23.945], [4.062, 3.034, 18.065], [2.209, 8.282, 20.033], [9.197, 1.294, 18.376], [9.076, 8.387, 16.191], [5.699, 9.68, 23.893], [7.45, 1.671, 22.119], [3.95, 6.918, 22.126], [5.739, 10.766, 20.298], [9.197, 0.553, 22.418], [3.963, 4.294, 19.766], [5.698, 7.237, 23.944], [9.2, 7.239, 23.943], [3.956, 9.642, 21.932], [3.947, 4.391, 21.936], [2.199, 0.554, 22.417], [9.179, 8.332, 19.981], [0.052, 2.71, 18.751], [0.449, 1.666, 22.134], [3.891, 9.541, 19.818], [3.951, 8.387, 23.517], [4.0, 10.081, 15.789], [2.2, 9.68, 23.886], [7.45, 3.137, 23.513], [5.693, 1.628, 18.603], [7.562, 5.508, 18.285], [7.45, 4.395, 21.931], [5.704, 1.986, 23.942], [7.449, 8.388, 23.518], [9.198, 4.431, 23.889], [5.702, 0.551, 22.417], [1.795, 9.244, 14.442], [9.184, 0.397, 20.186], [0.544, 4.335, 19.804], [7.351, 9.252, 19.77], [5.68, 5.236, 16.598], [0.45, 3.139, 23.522], [3.144, 8.402, 17.593], [2.201, 5.801, 22.422], [9.195, 9.68, 23.89], [5.441, 8.262, 19.589], [5.66, 3.065, 20.021], [5.859, 4.439, 12.72], [9.198, 6.984, 17.758], [9.186, 5.642, 16.24], [6.548, 0.587, 14.592], [0.482, 8.07, 18.094], [2.153, 1.682, 18.505], [9.332, 1.249, 13.802], [7.784, 0.408, 12.539], [0.475, 10.627, 18.189], [5.587, 8.158, 16.623], [7.323, 9.546, 16.177], [7.467, 8.001, 18.147], [4.059, 0.441, 18.388], [7.637, 4.128, 16.444], [2.153, 4.188, 16.272], [9.201, 0.637, 16.352], [3.857, 5.808, 18.327], [0.404, 9.339, 16.279], [6.826, 6.277, 12.886], [4.065, 4.045, 16.264]]}, "notes_on_the_results": {"known_limit": "Where our DFT code holds a lanthanide's 4f shell in the core, it uses pslibrary's PAW files with an added f projector. That projector was set by agreement with VASP, so a repeat in VASP isn't wholly independent. "}, "run_times": ["melt and quench of 2 cells with the learned potential PET-MAD, 64 runs (164 atoms): 2,870 to 5,125 s each on 4 vCPUs (AMD EPYC).", "r²SCAN relaxation in our DFT code, 128 runs (164 atoms): 122 to 1,159 s each on 16 vCPUs (AMD EPYC, Intel Xeon).", "HSE06 single point in our DFT code, 4 runs (164 atoms): 461 to 818 s each on 16 vCPUs (AMD EPYC, Intel Xeon)."]}